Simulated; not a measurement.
{"material": "amorphous Ge₃₁Se₆₃Te₆", "nominal_atomic_percent": {"Ge": 31.0, "Se": 63.0, "Te": 6.0}, "how_its_cells_were_made": "A learned potential (a NEP) cooled 6 melts of about 100 atoms (starting temperature 1200 K) at 0.7 K/ps, under 0.3 GPa, and another, PET-MAD, annealed them. VASP, in r²SCAN+rVV10 without spin, then relaxed each glass's atoms and volume at 0 K. The melts were cooled under a load, which was chosen to bring six trial glasses near their measured densities. So fast a quench leaves more disorder than a real glass has, and the composition may really crystallise or unmix.", "cells": 6, "density": {"method": "The volume that VASP's r²SCAN+rVV10 gave after the learned potential's quench.", "known_error": "It was about 4% under the measured density in 32 chalcogenide glasses and films.", "g_per_cm3": 4.22}, "thermal_conductivity": {"method": "Calculated by the harmonic theory of Allen and Feldman, in r²SCAN+rVV10 without spin, by our plane-wave PAW DFT code. That relaxed each cell's atoms again at its volume, to 0.003 eV/Å, and found its force constants by perturbation theory, at 300 eV and Γ. They were interpolated to 4×4×4 wavevectors, with the long-ranged forces of the Born charges. Those forces are left out in cell 6, where the filled and empty levels at that k-point, which may be a defect's, lie within 0.5 eV, and the levels there are smeared by 0.05 eV. A mode's diffusivity sums its couplings to the others by the heat flux, and we gave that sum's delta function a Gaussian's standard deviation of 0.39 to 0.4 meV, which is four spacings of the lower half of the modes. The modes have Bose–Einstein statistics, and the structure is frozen at every temperature. Anharmonicity, the long free paths of sound waves, any electrons' heat and a film's interfaces are left out.", "known_error": "It usually reads low, and it failed its check on changes. For about 35 chalcogenide glasses and films at room temperature, it gave a median of about 0.75 of the measured value, and 0.6 to 1.15 for eight in ten. Most bulk selenides read about 0.7, as did Ge₂Sb₂Te₅, the best-measured film, while one laboratory's films and two Te-rich glasses mostly read high. It followed the changes among bulk Ge–Ga–Se glasses, but among like tellurides it did worse than assuming none. Other temperatures are unchecked, and many such glasses soften or crystallise below 600 K.", "numerical_tests": "In tests on about ten chalcogenide cells, another k-point moved the value at 300 K by up to 4%, and the recommended 500 eV by about 1% at most. Leaving out the Born charges' forces lowered it by 2 to 6%. VASP's force constants, with our own sum, gave 7% more in one cell. Twice the atoms moved GeSe₂'s by −1 ± 3%.", "cautions": ["Some of these results are doubtful; see the notes after them."], "at_300_k_w_per_m_k": 0.141, "its_standard_error_over_the_cells": 0.005, "by_cell_at_300_k_w_per_m_k": {"1": 0.153, "2": 0.146, "3": 0.15, "4": 0.132, "5": 0.122, "6": 0.141}, "thermal_diffusivity_at_300_k_mm2_per_s": 0.113, "by_temperature_w_per_m_k": {"100 K": 0.124, "150 K": 0.133, "200 K": 0.137, "250 K": 0.139, "300 K": 0.141, "400 K": 0.142, "500 K": 0.143, "600 K": 0.143}, "notes_on_the_results": {"cautions": ["In cell 3, some interpolated modes away from Γ are imaginary, and are left out."]}}, "minimum_thermal_conductivity": {"method": "Cahill and Pohl's formula, for comparison, with the speeds of sound from Voigt's averages of VASP's r²SCAN+rVV10 elastic constants. For those a learned potential proposed how the ions follow a strain.", "known_error": "It reads high. For about 35 chalcogenides, the value at 300 K was a median 1.3 times the measured one, and 1.1 to 2.1 for eight in ten. Such cells' Young's moduli average about 14% under the measured ones, so the speeds are probably a little low.", "longitudinal_and_transverse_speeds_km_per_s": [2.15, 1.18], "at_300_k_w_per_m_k": 0.25, "at_high_temperature_w_per_m_k": 0.25}, "thermodynamics": {"method": "Our harmonic sums over the same r²SCAN+rVV10 modes of our DFT code, at constant volume.", "known_error": "They weren't checked against measurements. They leave out anharmonicity, expansion, the glass transition and the configurational entropy.", "heat_capacity_j_per_g_k": {"100 K": 0.21, "150 K": 0.254, "200 K": 0.275, "250 K": 0.287, "300 K": 0.294, "400 K": 0.302, "500 K": 0.305, "600 K": 0.307}, "vibrational_entropy_at_300_k_j_per_k_and_mole_of_atoms": 40.2, "zero_point_energy_mev_per_atom": 28.1}, "vibrations": {"method": "Our sums over the same harmonic r²SCAN+rVV10 modes and Allen–Feldman diffusivities of our DFT code, with the cells pooled. A participation ratio is 1 where all atoms share a mode's energy equally.", "known_error": "They weren't checked against measurements. In four cells of various glasses, VASP's wavenumbers agreed within about 5 cm⁻¹ (root mean square). So small a cell describes the lowest band poorly, and overstates a localised mode's participation ratio.", "columns": ["per cent of the modes", "their mean diffusivity in mm²/s", "per cent of the conductivity at 300 K", "their mean participation ratio at Γ", "per cent of the infrared intensity at Γ, by the Born charges of cells 1, 2, 3, 4 and 5"], "by_wavenumber_per_cm": {"0 to 20": [2.6, 0.473, 11.3, 0.39, 0.1], "20 to 40": [7.7, 0.288, 20.8, 0.45, 0.7], "40 to 60": [9.9, 0.213, 19.6, 0.44, 1.5], "60 to 80": [11.0, 0.161, 16.4, 0.44, 2.0], "80 to 100": [10.8, 0.119, 11.8, 0.43, 3.2], "100 to 120": [8.0, 0.085, 6.2, 0.38, 3.3], "120 to 140": [4.8, 0.06, 2.6, 0.3, 1.6], "140 to 160": [2.7, 0.024, 0.6, 0.17, 1.7], "160 to 180": [2.5, 0.012, 0.3, 0.1, 2.4], "180 to 200": [5.0, 0.015, 0.7, 0.11, 4.1], "200 to 220": [4.6, 0.012, 0.5, 0.1, 4.5], "220 to 240": [4.7, 0.012, 0.5, 0.07, 9.7], "240 to 260": [6.3, 0.05, 2.6, 0.2, 31.8], "260 to 280": [6.2, 0.052, 2.7, 0.2, 13.5], "280 to 300": [6.5, 0.038, 2.0, 0.19, 10.1], "300 to 320": [5.8, 0.033, 1.5, 0.15, 7.9], "320 to 340": [1.0, 0.008, 0.1, 0.06, 1.5], "340 to 360": [0.1, 0.005, 0.0, 0.02, 0.3]}}, "dielectric_response": {"method": "Perturbation theory in r²SCAN+rVV10 by our DFT code, on one shifted k-point, with the ions' part from the harmonic modes at Γ. One soft mode can dominate that part in a cell, so these are medians over cells 1, 2, 3, 4 and 5.", "known_error": "These weren't checked against measurements, and defect levels in a quenched cell's gap can inflate them. In 99 chalcogenide cells the electronic constant was a median 6% above that of a method in VASP, and the static one 9%. In cell 1, the program warned that the k-points may be too few for this response.", "electronic_dielectric_constant": 6.56, "static_dielectric_constant": 9.92, "mean_born_charges_e": {"Ge": 2.32, "Se": -1.14, "Te": 0.04}}, "run_times": ["r²SCAN+rVV10 relaxation, perturbation theory with a field and Allen–Feldman sums in our DFT code, 5 runs (100 atoms): 1,149 to 1,245 s each on 16 vCPUs (AMD EPYC).", "r²SCAN+rVV10 relaxation, perturbation theory and Allen–Feldman sums in our DFT code (100 atoms): 982 s on 16 vCPUs (AMD EPYC)."]}